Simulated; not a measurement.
{"formula": "ZrFeP", "space_group": "Pnma", "property": "phonon spectrum", "method": {"name": "harmonic phonons by finite displacements in r²SCAN", "program": "The DFT code for the forces and phonopy 4.13 for the interpolation, with our own scripts for the force constants and sums", "known_error": "In our tests on crystals that r²SCAN makes magnetic metals, the highest optical frequency at Γ, without any longitudinal shift, was typically 4% from the measured one and at worst 19% (12 crystals), but it gave a stable ferromagnet (hcp Co) a large imaginary mode in two programs."}, "notes": ["The force constants are from frozen waves at 9 distinct wavevectors, on a superlattice that is at least 14 Å across.", "The electrons are smeared by 0.15 eV, which weakens any anomaly that comes from the Fermi surface.", "The sums over the modes are given whether or not the crystal survives to each temperature, and leave out anharmonicity, thermal expansion, the electrons' part and the spins' part.", "The k-points can move a metal's low modes far: in our tests a denser mesh raised one by half in one metal, and made a large imaginary one real in another.", "An instability that the Fermi surface causes between the calculated wavevectors could be missed, as could a weak one to a uniform strain.", "The Debye temperature is that of a Debye spectrum with the same mean frequency, and can lie far from the usual one, which rests on the sound waves.", "The dispersion's lines are in the reciprocal axes of the conventional cell, and run from Γ up to the wave that doubles the primitive cell. A point with * is interpolated, which is least sure for the lowest branches, and can make a real mode imaginary.", "Wavevectors q are in the reciprocal axes of the conventional cell.", "The remaining notes are on the crystal's structure and ground state.", "r²SCAN puts the magnetic metals Cr, Fe and Co too low in energy beside many of their compounds, so one that has been made can seem unstable, most of all where that element is among its competing phases.", "r²SCAN can give a metal moments that are too large, or that the real one lacks, and can choose the wrong order."], "structure": {"cell": {"a": 6.412, "b": 3.598, "c": 7.571}, "sites": [["Zr", "4c", 0.0304, 0.25, 0.173], ["Fe", "4c", 0.1326, 0.25, 0.5625], ["P", "4c", 0.2699, 0.25, 0.8754]], "relaxed_in": "r²SCAN", "starting_structure": "a calculated one from the Materials Project"}, "values": {"has_imaginary_modes": false, "highest_frequency_cm-1": 389, "optical_frequencies_at_gamma_cm-1": [122, 132, 141, 142, 143, 156, 160, 166, 175, 180, 181, 184, 193, 203, 210, 210, 216, 217, 229, 232, 234, 303, 304, 318, 325, 333, 343, 351, 355, 361, 361, 362, 378], "frequencies_at_zone_boundary_cm-1": {"q = (0, 0, 1/2)": [77, 77, 86, 86, 125, 125, 145, 145, 161, 161, 168, 168, 173, 173, 187, 187, 191, 191, 218, 218, 230, 230, 232, 232, 314, 314, 318, 318, 337, 337, 356, 356, 361, 361, 371, 371], "q = (1/2, 0, 0)": [92, 92, 109, 109, 133, 133, 152, 152, 153, 153, 165, 165, 167, 167, 192, 192, 192, 192, 211, 211, 228, 228, 236, 236, 298, 298, 322, 322, 342, 342, 355, 355, 360, 360, 362, 362], "q = (0, 1/2, 0)": [107, 107, 107, 107, 161, 161, 163, 163, 168, 168, 170, 170, 180, 180, 193, 193, 197, 197, 203, 203, 213, 213, 218, 218, 300, 300, 313, 313, 348, 348, 371, 371, 380, 380, 389, 389], "q = (1/2, 1/2, 1/2)": [112, 112, 112, 112, 158, 158, 158, 158, 176, 176, 176, 176, 184, 184, 184, 184, 196, 196, 196, 196, 218, 218, 218, 218, 306, 306, 306, 306, 358, 358, 358, 358, 383, 383, 383, 383], "q = (1/2, 0, 1/2)": [114, 114, 118, 118, 126, 126, 129, 129, 155, 155, 175, 175, 178, 178, 180, 180, 190, 190, 202, 202, 221, 221, 236, 236, 310, 310, 318, 318, 347, 347, 351, 351, 361, 361, 363, 363], "q = (1/2, 1/2, 0)": [115, 115, 115, 115, 156, 156, 156, 156, 174, 174, 174, 174, 187, 187, 187, 187, 199, 199, 199, 199, 219, 219, 219, 219, 305, 305, 305, 305, 358, 358, 358, 358, 384, 384, 384, 384], "q = (0, 1/2, 1/2)": [116, 116, 118, 118, 156, 156, 160, 160, 172, 172, 174, 174, 182, 182, 182, 182, 200, 200, 206, 206, 210, 210, 213, 213, 300, 300, 316, 316, 347, 347, 370, 370, 382, 382, 387, 387]}, "dispersion_cm-1": {"(ζ, 0, 0)": {"ζ = 0": [0, 0, 0, 122, 132, 141, 142, 143, 156, 160, 166, 175, 180, 181, 184, 193, 203, 210, 211, 216, 217, 229, 232, 234, 303, 304, 318, 325, 333, 343, 351, 355, 361, 361, 362, 378], "ζ = 1/4*": [49, 59, 84, 119, 128, 140, 144, 149, 152, 155, 159, 173, 177, 185, 187, 191, 194, 206, 210, 213, 220, 231, 234, 234, 300, 301, 319, 325, 335, 347, 348, 357, 360, 361, 361, 372], "ζ = 1/2": [92, 92, 109, 109, 133, 133, 152, 152, 153, 153, 165, 165, 167, 167, 192, 192, 192, 192, 211, 211, 228, 228, 236, 236, 298, 298, 322, 322, 342, 342, 355, 355, 360, 360, 362, 362]}, "(0, ζ, 0)": {"ζ = 0": [0, 0, 0, 122, 132, 141, 142, 143, 156, 160, 166, 175, 180, 181, 184, 193, 203, 210, 211, 216, 217, 229, 232, 234, 303, 304, 318, 325, 333, 343, 351, 355, 361, 361, 362, 378], "ζ = 1/4*": [93, 99, 119, 130, 132, 134, 138, 162, 162, 163, 163, 169, 172, 181, 187, 196, 203, 204, 207, 210, 217, 220, 223, 224, 296, 309, 312, 320, 351, 355, 359, 360, 366, 369, 372, 379], "ζ = 1/2": [107, 107, 107, 107, 161, 161, 163, 163, 168, 168, 170, 170, 180, 180, 193, 193, 197, 197, 203, 203, 213, 213, 218, 218, 300, 300, 313, 313, 348, 348, 371, 371, 380, 380, 389, 389]}, "(0, 0, ζ)": {"ζ = 0": [0, 0, 0, 122, 132, 141, 142, 143, 156, 160, 166, 175, 180, 181, 184, 193, 203, 210, 211, 216, 217, 229, 232, 234, 303, 304, 318, 325, 333, 343, 351, 355, 361, 361, 362, 378], "ζ = 1/4*": [41, 45, 64, 109, 120, 136, 143, 153, 164, 165, 167, 169, 177, 179, 182, 184, 193, 199, 215, 218, 226, 229, 232, 233, 307, 309, 317, 323, 334, 341, 353, 358, 360, 362, 365, 376], "ζ = 1/2": [77, 77, 86, 86, 125, 125, 145, 145, 161, 161, 168, 168, 173, 173, 187, 187, 191, 191, 218, 218, 230, 230, 232, 232, 314, 314, 318, 318, 337, 337, 356, 356, 361, 361, 371, 371]}}, "density_of_states": {"bin_width_cm-1": 20, "percent_of_modes": [0, 0, 0, 1, 2, 5, 6, 8, 13, 12, 11, 7, 0, 0, 1, 9, 1, 9, 11, 3]}, "mean_frequency_cm-1": 229, "mean_frequency_by_element_cm-1": {"Zr": 185, "Fe": 188, "P": 315}, "debye_temperature_of_the_mean_frequency_K": 440, "widest_gap_cm-1": 59, "branch_groups": [{"branches": 24, "range_cm-1": [0, 236], "kinetic_energy_percent": {"Zr": 46, "Fe": 46}}, {"branches": 4, "range_cm-1": [295, 325], "kinetic_energy_percent": {"P": 78, "Fe": 14}}, {"branches": 8, "range_cm-1": [333, 389], "kinetic_energy_percent": {"P": 86}}], "zero_point_energy_meV_per_atom": 42.6, "vibrational_free_energy_meV_per_atom": {"50 K": 42, "100 K": 41, "200 K": 28, "298 K": 6, "600 K": -103, "1000 K": -306}, "vibrational_entropy_J_per_K_mol_atoms": {"50 K": 1.2, "100 K": 6.3, "200 K": 17.4, "298 K": 25.9, "600 K": 42.3, "1000 K": 54.8}, "isochoric_heat_capacity_J_per_K_mol_atoms": {"50 K": 3.6, "100 K": 11.7, "200 K": 19.7, "298 K": 22.3, "600 K": 24.2, "1000 K": 24.7}, "isochoric_specific_heat_at_298_K_J_per_g_K": 0.376, "mean_on_site_force_constant_N_per_m": {"Zr": 202, "Fe": 128, "P": 192}, "rms_displacement_along_one_axis_at_298_K_Å": {"Zr": 0.059, "Fe": 0.074, "P": 0.066}, "rms_displacement_along_one_axis_at_0_K_Å": {"Zr": 0.033, "Fe": 0.042, "P": 0.044}, "rms_displacement_by_axis_at_298_K_Å": {"Zr": {"a": 0.059, "b": 0.059, "c": 0.058}, "Fe": {"a": 0.067, "b": 0.086, "c": 0.066}, "P": {"a": 0.063, "b": 0.061, "c": 0.073}}}, "ground_state": {"method": "r²SCAN", "program": "dft", "energy_above_hull_meV_per_atom": 22, "magnetic_order": "antiferromagnetic"}, "notes_on_the_results": {"notes": ["The zone's boundary is listed only where a wave doubles the cell. The softest mode there has 52% of its kinetic energy on Zr, 33% on Fe and 15% on P, and moves the atoms mostly along a.", "The forces are those of its calculated antiferromagnetic order at 0 K."]}, "run_times": {"this_property": ["r²SCAN single point, 69 runs (spin-polarised): from 31 s (12 atoms, 512 k-points) to 7.7 min (48 atoms, 128 k-points) on 16 vCPUs (AMD EPYC), summing to 3.7 h.", "phonopy, phonon spectrum and thermal properties from given force constants (12 atoms): 2 s on 4 vCPUs (AMD EPYC).", "phonopy, phonon density of states from given force constants (12 atoms): 2 s on 4 vCPUs (AMD EPYC).", "phonopy, phonon dispersion from given force constants (12 atoms): 1 s on 4 vCPUs (AMD EPYC).", "Together these used 59 vCPU-hours."]}}